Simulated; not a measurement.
{"formula": "AgTi2Te4", "space_group": "P2/m", "property": "orbital make-up of the electronic states", "method": {"name": "r²SCAN+rVV10, with Löwdin's projections of the states", "program": "our DFT code", "known_error": "In our tests on 61 crystals, our DFT code and VASP agreed within 0.05 eV on a centre and 1 point on a share nine times in ten, but another choice of orbitals often changes a share by 10 to 60% of itself, and typically moves a centre by 0.1 eV, or by 0.3 for an early metal's d and 0.7 for a metal's p."}, "notes": ["Our DFT code projects the states on free atoms' orbitals, made orthogonal by Löwdin's method, and our own script averages over energy, so counts and shares are approximate.", "A shell's centre is the mean energy of the middle 80% of its filled states, over all its element's atoms, and its marks are the means around their 10% and 90% points. Its count includes its share of the bonds, so a formally empty shell has one too.", "Energies are from the Fermi level, and states are counted down to −12 eV, or −17 for Ti 3d, Te 5s and Te 5p. A shell may have gaps between its marks, so its centre is a mean and needn't be a level. Weight in a distant band can pull a mark far out, and the centre too.", "Densities of states are of both spins, and are converged to about 5%, except beside narrow peaks and in dips. Those at the Fermi level are averaged over about 0.1 eV, so beside a steep edge they take in its tail.", "The rest of the states lies in shells that aren't named, such as most elements' outer s, or in no orbital, as between the atoms. Most metals' empty p shells aren't projected on, so their neighbours' counts and shares take in part of that weight.", "These states are calculated without spin–orbit coupling, which would split Te 5p.", "The remaining notes are on the crystal's structure and ground state.", "r²SCAN+rVV10 can give a metal moments that are too large, or that the real one lacks, and can choose the wrong order."], "caution": "The crystal's structure or ground state is in some doubt; see the notes after the results.", "values": {"filled_shells": {"Ag 4d": {"electrons_per_atom": 9.9, "centre_eV": -4.79, "lower_mark_eV": -5.5, "upper_mark_eV": -3.1}, "Ti 3d": {"electrons_per_atom": 2.8, "centre_eV": -2.28, "lower_mark_eV": -5.7, "upper_mark_eV": -0.3}, "Te 5s": {"electrons_per_atom": 1.8, "centre_eV": -11.57, "lower_mark_eV": -12.3, "upper_mark_eV": -9.0}, "Te 5p": {"electrons_per_atom": 4.5, "centre_eV": -3.16, "lower_mark_eV": -5.3, "upper_mark_eV": -1.3}}, "states_at_the_fermi_level_per_eV_per_atom": 0.51, "mean_states_per_eV_per_atom_in_ranges_from_the_fermi_level": {"−1.5 to 0 eV": 0.43, "−0.3 to 0 eV": 0.41, "0 to 0.3 eV": 0.42, "0 to 1.5 eV": 0.96}, "shares_at_the_fermi_level_percent": {"Ti 3d": 76, "Te 5p": 17, "Ag 4d": 1, "Te 5s": 1, "the rest": 4}, "states_at_the_fermi_level_per_eV_per_atom_of_its_element": {"Ag 4d": 0.047, "Ti 3d": 1.35, "Te 5s": 0.011, "Te 5p": 0.15}}, "structure": {"cell": {"a": 6.74, "b": 3.917, "c": 6.954, "beta": 90.73}, "sites": [["Ag", "1a", 0, 0, 0], ["Ti", "1c", 0, 0, 0.5], ["Ti", "1h", 0.5, 0.5, 0.5], ["Te", "2m", 0.3382, 0, 0.2612], ["Te", "2n", 0.1752, 0.5, 0.7381]], "relaxed_in": "r²SCAN+rVV10", "starting_structure": "a calculated one from the Alexandria database"}, "ground_state": {"method": "r²SCAN+rVV10", "program": "our DFT code", "energy_above_hull_meV_per_atom": 63, "magnetic_order": "antiferromagnetic", "kind_of_order_is_decided_in_this_method": false}, "notes_on_the_results": {"notes": ["Within 1.5 eV of the Fermi level the density of states, per eV and atom and averaged over about 0.1 eV, is highest (1.61) at +0.65 eV. It stays above half of that from +0.48 to +1.03 eV. Within 1.5 eV of the Fermi level it is lowest (0.26) at −0.60 eV.", "The remaining notes are on the crystal's structure and ground state.", "The magnetic order is undecided, since the lowest states are too close to rank with confidence."]}, "run_times": {"this_property": ["Our DFT code, r²SCAN+rVV10 single point with density of states (14 atoms, 162 k-points, 850-point k-mesh for the density of states, spin-polarised): 3.6 min on 16 vCPUs (Intel Xeon)."]}}